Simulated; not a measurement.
{"formula": "Nb5Pd4Pt", "space_group": "P4/mmm", "property": "relaxed structure and formation energy", "method": {"name": "r²SCAN", "program": "dft", "known_error": "On alloys and other crystals with few anions or none in our tests, it missed measured formation enthalpies by 0.05 eV per atom and volumes by 1.5% on average. Its competing phases and elements may have used any of our builds. Put on one zero, their energies agreed within 0.13 meV per atom in nine of ten, but about one magnetic run in fifty ended in another state."}, "notes": ["A learned potential took the relaxation's first steps, and DFT finished it. No distortion of lower symmetry was looked for, except any that an order of spins or orbitals brings, so the crystal may be unstable against one.", "The values with spin–orbit coupling rest on a further run, with no atom moved. All the others leave it out.", "The hull is built from a list of measured and predicted phases of these elements, in the same method. Most of those were relaxed by a learned potential and then loosely by DFT, which in a few left the potential's cell as it was.", "In our tests the cohesive energies of 22 transition metals missed by 0.4 eV per atom on average, and a compound carries its elements' errors in proportion.", "The states at the Fermi level are averaged over about 0.1 eV.", "A label such as Nb1 counts that element's sites, in the structure's order.", "The formation energy is relative to bcc Nb, fcc Pd (ferromagnetic in r²SCAN, unlike the real metal; the moments lower that metal by about 10 meV per Pd atom) and fcc Pt.", "Our list of phases has no other structure of this formula, so none was compared."], "values": {"formation_energy_eV_per_atom": -0.384, "energy_above_hull_meV_per_atom": 60, "cohesive_energy_eV_per_atom": 5.81, "band_gap_eV": 0.0, "states_at_fermi_level_per_eV_per_atom": 0.71, "unenhanced_sommerfeld_coefficient_mJ_per_K2_per_mol_of_atoms": 1.68, "density_g_per_cm3": 11.19, "volume_Å3_per_atom": 16.1, "magnetic_order": "none", "formation_energy_with_spin_orbit_eV_per_atom": -0.383, "band_gap_with_spin_orbit_eV": 0.0, "states_at_fermi_level_with_spin_orbit_per_eV_per_atom": 0.72, "dimensions_of_bonding": 3, "is_polar": false, "nearest_neighbours_Å": {"Nb–Nb": 2.8, "Pd–Pd": 2.8, "Pt–Pt": 2.8}, "neighbours": {"Nb1": "4 Nb at 2.80 Å and 8 Pd at 2.85 Å [cuboctahedron]", "Nb2": "4 Nb at 2.80 Å and 8 Pd (4 at 2.85 and 4 at 2.86 Å) [cuboctahedron]", "Nb3": "4 Nb at 2.80 Å, 4 Pt at 2.85 Å and 4 Pd at 2.85 Å [cuboctahedron]", "Pd1": "4 Pd at 2.80 Å and 8 Nb at 2.85 Å [cuboctahedron]", "Pd2": "4 Pd at 2.80 Å and 8 Nb (4 at 2.85 and 4 at 2.86 Å) [cuboctahedron]", "Pt": "4 Pt at 2.80 Å and 8 Nb at 2.85 Å [cuboctahedron]"}, "lowest_mixture_of_other_formulas": [{"formula": "NbPd2", "space_group": "Immm", "share_of_atoms": 0.6, "formation_energy_eV_per_atom": -0.436, "structure_is_from": "the Materials Project"}, {"formula": "Nb3Pt", "space_group": "Pm-3n", "share_of_atoms": 0.4, "formation_energy_eV_per_atom": -0.457, "structure_is_from": "the Materials Project"}], "energy_above_that_mixture_meV_per_atom": 60}, "structure": {"cell": {"a": 2.798, "c": 20.576}, "sites": [["Nb", "1a", 0, 0, 0], ["Nb", "2g", 0, 0, 0.1999], ["Nb", "2g", 0, 0, 0.4001], ["Pd", "2h", 0.5, 0.5, 0.0999], ["Pd", "2h", 0.5, 0.5, 0.3001], ["Pt", "1d", 0.5, 0.5, 0.5]], "relaxed_in": "r²SCAN", "before_relaxation": {"source": "a calculated one from the Alexandria database", "space_group": "P4/mmm", "cell": {"a": 2.827, "c": 20.627}, "sites": [["Nb", "1a", 0, 0, 0], ["Nb", "2g", 0, 0, 0.1999], ["Nb", "2g", 0, 0, 0.4002], ["Pd", "2h", 0.5, 0.5, 0.0999], ["Pd", "2h", 0.5, 0.5, 0.3002], ["Pt", "1d", 0.5, 0.5, 0.5]]}}, "notes_on_the_results": {"notes": ["No lower state came from starting with parallel spins."]}, "run_times": {"relaxation_and_ground_state": ["The learned potential PET-MAD, first guess at the structure, which DFT may not use (10 atoms): 12 s on 4 vCPUs (AMD EPYC).", "r²SCAN single point, 5 runs (10 atoms): from 6 s (64 k-points, spin-polarised) to 24 s (676 k-points) on 4 vCPUs, summing to 74 s.", "r²SCAN relaxation (10 atoms, 242 k-points, 4 steps): 23 s on 4 vCPUs (AMD EPYC).", "r²SCAN relaxation (10 atoms, 676 k-points, 4 steps): 11 s on 16 vCPUs (AMD EPYC).", "r²SCAN single point with band energies (10 atoms, 288 k-points, bands at 155 k-points): 37 s on 16 vCPUs (Intel Xeon).", "r²SCAN single point with density of states (10 atoms, 162 k-points, 1,296-point k-mesh for the density of states): 24 s on 4 vCPUs (AMD EPYC).", "r²SCAN+SOC single point with density of states (10 atoms, 162 k-points, 1,296-point k-mesh for the density of states): 26 s on 16 vCPUs (AMD EPYC).", "Together these used 29 vCPU-minutes."]}}